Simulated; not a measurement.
{"formula": "CsGdHgSe3", "space_group": "Cmcm", "property": "magnetic ordering temperature, exchange couplings and magnons", "method": {"name": "r²SCAN+rVV10 fit to collinear orders' energies, with a classical Monte Carlo", "program": "The DFT code and UppASD 6.0.2", "known_error": "Our tests had too few crystals with such spins to give its error."}, "notes": ["The couplings are from the energies of collinear orders, with the relaxed crystal held. 12 runs were made, in cells of up to 24 atoms. The k-meshes have 12 to 24 points.", "The Curie–Weiss temperature is much rougher than an ordering temperature, and can have the wrong sign where couplings compete.", "A coupling's neighbours are the number of such pairs that an atom of its first site has, on average.", "With the same couplings, quantum spins S would have mean-field and Curie–Weiss temperatures (S + 1)/S times as large as these classical ones.", "The model leaves out the spins' dipolar energy, which matters where they order at a few kelvin.", "The values leave out spin–orbit coupling.", "The remaining notes are on the crystal's structure and ground state.", "The gap in r²SCAN+rVV10 is typically 20 to 30% too narrow, by our tests.", "r²SCAN+rVV10 can choose the wrong magnetic order, or give one to a crystal that really has none."], "caution": "Some of these results are doubtful; see the notes after them.", "structure": {"cell": {"a": 4.27, "b": 15.812, "c": 11.096}, "sites": [["Cs", "4c", 0, 0.2564, 0.25], ["Gd", "4a", 0, 0, 0], ["Hg", "4c", 0, 0.5479, 0.25], ["Se", "4c", 0, 0.9395, 0.25], ["Se", "8f", 0, 0.3768, 0.5421]], "relaxed_in": "r²SCAN+rVV10", "starting_structure": "a measured one from the Crystallography Open Database"}, "values": {"neel_temperature_K": 2.9, "mean_field_temperature_K": 7.2, "curie_weiss_temperature_K": -7.9, "model_keeps_the_order": true, "magnon_bandwidth_meV": 0.53, "fastest_magnon_speed_km_per_s": 0.29, "mean_spins_with_what_they_induce_μB": {"Gd": 7.0}, "chief_couplings": [{"pair": "Gd–Gd", "distance_Å": 4.27, "neighbours": 2, "spins": "opposed", "J_meV": -0.56}, {"pair": "Gd–Gd", "distance_Å": 5.55, "neighbours": 2, "spins": "opposed", "J_meV": -0.42}, {"pair": "Gd–Gd", "distance_Å": 7.0, "neighbours": 4, "spins": "parallel", "J_meV": -0.02}]}, "ground_state": {"method": "r²SCAN+rVV10", "program": "dft", "energy_above_hull_meV_per_atom": 0, "magnetic_order": "antiferromagnetic"}, "notes_on_the_results": {"notes": ["They are fitted to E = −Σ J e·e over pairs of unit vectors, so a positive J favours parallel spins. There are 4 couplings, out to 8.2 Å, which take in those of longer bonds. Of the couplings, 1 is too small to tell from none, and taken as none. The fit misses the energies by 0.04 meV per spin, where those energies span 2.0 meV per spin. So large a misfit could hide weak couplings that matter, so the results are rough.", "All of one atom's couplings add up to: Gd +1.87 meV. In such a sum each counts as positive where it favours this order. In the model, parallel spins lie 2.0 meV per spin above this order, with the structure held.", "In the model this order is stable against every small turn, so no spiral, canting or other order lies lower.", "In one direction its order has next to no stiffness, since its layers or chains are hardly coupled or since couplings cancel, and a lone layer or chain of such spins never quite orders. So the Monte Carlo's figure is only an estimate: the temperature at which the order spreads across the finite sample that was simulated, or across one of its layers. Whether and where the real crystal orders would depend on its anisotropy and on quantum fluctuations, which are left out.", "The magnons are from linear spin-wave theory without anisotropy. The long waves' speed in the slowest direction couldn't be settled."]}, "run_times": {"this_property": ["r²SCAN+rVV10 single point, 7 runs (24 atoms, spin-polarised): from 14 s (12 k-points) to 35 s (15 k-points) on 16 vCPUs (AMD EPYC), summing to 2.3 min.", "r²SCAN+rVV10 single point, 5 runs (spin-polarised): from 29 s (12 atoms, 24 k-points) to 47 s (24 atoms, 12 k-points) on 4 vCPUs (AMD EPYC), summing to 3.3 min.", "UppASD, classical Heisenberg Monte Carlo temperature scan with the model's ground state and spin waves (4 spins and 16 couplings per cell, supercells of some thousands of spins): 37 s on 16 vCPUs (AMD EPYC).", "Together these used 60 vCPU-minutes."]}}